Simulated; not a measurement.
{"property": "formation energy and charge levels of a defect in a 2D semiconductor or insulator", "host": "monolayer PdSe₂ (pentagonal)", "formula": "PdSe2", "defect": "a vacancy on a site of Se beside a vacancy on a site of Se", "symbol": "v_Se–v_Se", "series": ["Atoms on a site of Se, beside a vacancy on a site of Se, in monolayer PdSe₂, with what is put in changing", "Monolayers with a vacancy on the site of an anion beside a vacancy on the site of an anion, with the host changing"], "method": "Plane-wave PAW DFT in our DFT code, on a free-standing monolayer that repeats only in its plane, with no symmetry and no vibrations. r²SCAN+rVV10 made 65 rough relaxations in a cell of 48 sites at one k-point, from different sites, remade bonds, random moves and net spins, and from the lowest neutral shapes among 120 relaxations in the learned potential PET-MAD and in another. r²SCAN+rVV10 relaxed the lowest few at each charge in the main cell of 72 sites at Γ, and HSE06, which has no dispersion here, relaxed the lowest few of those, and each charge's shape at the next. r²SCAN+rVV10 also tried HSE06's lowest. rev-vdW-DF2 relaxed only r²SCAN+rVV10's lowest, or failing that HSE06's. Each of these three functionals has its own lattice, which is held. Forces were brought under 0.025 eV/Å. The charges from −2 to +2 were tried. The screened hybrid is a single point on HSE06's structure. It is r²SCAN with a share of exact exchange that follows the sheet's calculated screening, from 7% at short range to 100% at long range. Spin–orbit coupling is only in the values that name it, which are single points with any moment along the normal. Each listed charge's lowest state in the main cell was tested by our DFT code's search for lower electronic states. A charged cell is corrected to a lone defect by our own form of the dielectric-slab correction (after Komsa and others, Phys. Rev. X 4, 031044), with r²SCAN+rVV10's static polarisabilities and the far atoms' potentials.", "lab_check_and_known_error": "This kind missed its lab check for levels, sites and ionisation energies, and passed it for the type of doping. The levels were measured by tunnelling in Mo and W dichalcogenides on substrates, while these sheets are free, and are themselves uncertain by 0.1 to 0.35 eV. With spin–orbit shifts added, HSE06's one-electron levels missed 21 measured depths by 0.30 eV on average (14% of the gap, against a mark of 10%), mostly by being shallower, and ordered 87% of clearly different pairs rightly. Its charge transition levels missed 12 by 0.29 eV (15%), the screened hybrid's by 0.27 (14%), and both ordered only 55% rightly. HSE06 had the measured type of doping in 24 of 26 cases, and the site, shape or spin in 10 of 14, some of them measured on thicker crystals, and two hosts' ionisation energies missed by 3% on average. Before doubtful measurements were set aside those were 25 of 29, 10 of 15 and, for three hosts, 6%. No formation energy was checked against a measurement. In r²SCAN+rVV10, and mostly in Mo and W dichalcogenides, a cell about twice as large moved formation energies and levels by 0.02 eV on average (under 1% of the mean energy or gap), though a shallow carrier's can move by 0.2. In that functional VASP repeated 49 formation energies to 0.02 eV on average (0.7% of their mean size), and 99 levels to under 0.01 eV (0.3% of the gap). In 59 cases from across this kind, a search with three times the starts found an HSE06 state that was over 0.1 eV lower (4% of a typical gap) at 10 of 195 charges, by up to 0.85 eV, though at none in a Mo or W dichalcogenide.", "definitions": "A defect counts as named while its guests stay near their sites and no other atom leaves its own by most of a bond. Other defects of the same atoms, such as swaps, weren't searched in full. Charge transition levels are thermodynamic, between the lowest shapes and spins found at each charge, and include the weakly screened energy of charging a sheet in vacuum. Of the band gaps, only the screened hybrid's and G₀W₀'s have that energy too, so a level just beyond another method's edge (a negative depth) can be inside a free sheet's gap. The screened hybrid's depths can be a few tenths of an eV too large, as its gap is mostly wider than G₀W₀'s and lacks spin–orbit coupling. A substrate or a dielectric would narrow the gap, and make donors and acceptors shallower. A carrier spreads over the cell if its mean weight on the outer half of the atoms is over 60% of that on all. A charge that is only such a carrier isn't counted, and a method that doesn't hold a charge has no value for its levels. A defect that is positive at mid-gap acts as a donor, and one that is negative as an acceptor, while a neutral one may still be a deep trap. There two charges are given where a level lies within 0.1 eV, and a neutral defect's spread carrier counts as given up. The screening length is 2π times the in-plane polarisability. One-electron levels are Kohn–Sham eigenvalues above that method's valence band, aligned by the far atoms with no charge correction. They're among the ten bands on either side of the last filled one, less those that spread over the cell. Without spin or spin–orbit coupling each holds two electrons. HSE06's solid reservoirs have r²SCAN+rVV10's cells, which are scaled to its own minimum unless they hold layers, chains or molecules. In a limit that is rich in one of the host's elements, the monolayer sets the other's, and no further compound is considered. A method in which the monolayer is unstable against its elements has no such limits. Heights count from the bent sheet, and nearest atoms are in Å from the defect's middle, with z along the normal. Moments are Hirshfeld's. A small v is a vacancy.", "notes": ["HSE06 suits metals poorly, so its formation energies that rest on metallic Pd are less sure, though the levels don't rest on that. In HSE06, r²SCAN+rVV10 and rev-vdW-DF2 that metal has a cohesion of about 3.0, 4.4 and 4.0 eV an atom.", "v_Se–v_Se(0) has opposed moments in HSE06, which favours them, so it may be a broken-symmetry stand-in for the true spin state. Its largest moment is 0.2 μB there, and 0.0 in r²SCAN+rVV10.", "v_Se–v_Se(-1) is counted, in r²SCAN+rVV10 and the runs that start from it, with another shape. There: A site of Se is empty, and around it Pd–Pd is 3.59 Å, against 4.06 Å in the perfect sheet. A site of Se is empty, and around it Pd–Pd is 3.59 Å, against 4.06 Å in the perfect sheet. The two sites are 2.39 Å apart. The sheet bends by 0.2 Å across the cell.", "v_Se–v_Se(-1) has opposed moments in HSE06, which favours them, so it may be a broken-symmetry stand-in for the true spin state. Its largest moment is 0.4 μB there, and 0.1 in r²SCAN+rVV10.", "v_Se–v_Se(-2) is counted, in r²SCAN+rVV10 and the runs that start from it, with another shape. There: A site of Se is empty, and around it Pd–Pd is 3.19 Å, against 4.06 Å in the perfect sheet. A site of Se is empty, and around it Pd–Pd is 3.19 Å, against 4.06 Å in the perfect sheet. The two sites are 2.39 Å apart. Of the host's atoms, these have drawn together: Pd–Pd from 4.06 to 3.19 Å (×2). The sheet bends by 0.3 Å across the cell.", "v_Se–v_Se(-2) has opposed moments in HSE06, which favours them, so it may be a broken-symmetry stand-in for the true spin state. Its largest moment is 0.5 μB there, and 0.0 in r²SCAN+rVV10.", "In HSE06 the level to the charge +2 lies well inside the valence band, and isn't listed."], "host_values": {"lattice_constants_Å": {"HSE06": [5.681, 5.846], "r²SCAN+rVV10": [5.642, 5.846], "rev-vdW-DF2": [5.678, 5.882]}, "bonds_in_HSE06_Å": {"Se–Se": [2.37], "Pd–Se": [2.43, 2.44]}, "band_gap_eV": {"HSE06": 2.21, "screened hybrid": 2.8, "r²SCAN+rVV10": 1.61, "rev-vdW-DF2": 1.39, "r²SCAN+rVV10 with spin–orbit coupling": 1.6, "G₀W₀ from r²SCAN, on HSE06's structure": 2.54}, "valence_band_from_the_vacuum_eV": {"HSE06": -5.97, "screened hybrid": -6.3, "r²SCAN+rVV10": -5.61, "rev-vdW-DF2": -5.6, "r²SCAN+rVV10 with spin–orbit coupling": -5.61}, "static_screening_length_in_r²SCAN+rVV10_Å": 28.5, "formation_energy_eV_per_formula_unit": {"HSE06": -1.3, "r²SCAN+rVV10": -0.51, "rev-vdW-DF2": -0.38}}, "formation_energy_when_neutral_eV": {"from solid Se (P3_121)": {"HSE06": 4.78, "r²SCAN+rVV10": 4.64, "rev-vdW-DF2": 4.13}, "Se-rich": {"HSE06": 4.78, "r²SCAN+rVV10": 4.64, "rev-vdW-DF2": 4.13}, "Pd-rich": {"HSE06": 3.48, "r²SCAN+rVV10": 4.13, "rev-vdW-DF2": 3.75}}, "energy_to_part_it_into_its_two_neutral_defects_eV": {"HSE06": -0.13, "r²SCAN+rVV10": -0.39, "rev-vdW-DF2": -0.2}, "charge_with_the_Fermi_level_at_mid_gap": {"HSE06": "0", "screened hybrid": "0", "r²SCAN+rVV10": "0", "rev-vdW-DF2": "0"}, "charges_stable_within_the_gap": {"HSE06": [1, 0, -1], "screened hybrid": [1, 0, -1]}, "charge_transition_levels": [{"transition": "(+1/0)", "from_the_vacuum_eV": {"HSE06": -5.49, "screened hybrid": -5.56, "r²SCAN+rVV10": -5.54, "rev-vdW-DF2": -5.62, "r²SCAN+rVV10 with spin–orbit coupling": -5.54}, "above_the_valence_band_eV": {"HSE06": 0.48, "screened hybrid": 0.74, "r²SCAN+rVV10": 0.07, "rev-vdW-DF2": -0.02, "r²SCAN+rVV10 with spin–orbit coupling": 0.06}, "below_the_conduction_band_eV": {"HSE06": 1.73, "screened hybrid": 2.06, "r²SCAN+rVV10": 1.54, "rev-vdW-DF2": 1.41, "r²SCAN+rVV10 with spin–orbit coupling": 1.54}}, {"transition": "(0/-1)", "caution": "Some of these results are doubtful; see the notes after them.", "from_the_vacuum_eV": {"HSE06": -4.29, "screened hybrid": -4.33, "r²SCAN+rVV10": -4.29, "rev-vdW-DF2": -4.4, "r²SCAN+rVV10 with spin–orbit coupling": -4.29}, "above_the_valence_band_eV": {"HSE06": 1.69, "screened hybrid": 1.96, "r²SCAN+rVV10": 1.32, "rev-vdW-DF2": 1.19, "r²SCAN+rVV10 with spin–orbit coupling": 1.31}, "below_the_conduction_band_eV": {"HSE06": 0.52, "screened hybrid": 0.84, "r²SCAN+rVV10": 0.29, "rev-vdW-DF2": 0.2, "r²SCAN+rVV10 with spin–orbit coupling": 0.29}, "notes_on_the_results": {"caution": ["At the charge -1, r²SCAN+rVV10 has another shape or spin than HSE06, and rev-vdW-DF2 starts from that."]}}, {"transition": "(-1/-2)", "from_the_vacuum_eV": {"HSE06": -3.42, "screened hybrid": -3.44, "r²SCAN+rVV10": -3.38, "rev-vdW-DF2": -3.53, "r²SCAN+rVV10 with spin–orbit coupling": -3.38}, "above_the_valence_band_eV": {"HSE06": 2.56, "screened hybrid": 2.86, "r²SCAN+rVV10": 2.23, "rev-vdW-DF2": 2.06, "r²SCAN+rVV10 with spin–orbit coupling": 2.22}, "below_the_conduction_band_eV": {"HSE06": -0.35, "screened hybrid": -0.06, "r²SCAN+rVV10": -0.62, "rev-vdW-DF2": -0.67, "r²SCAN+rVV10 with spin–orbit coupling": -0.62}, "notes_on_the_results": {"caution": ["At the charge -1, r²SCAN+rVV10 has another shape or spin than HSE06, and rev-vdW-DF2 starts from that. At the charge -2, r²SCAN+rVV10 has another shape or spin than HSE06, and rev-vdW-DF2 starts from that."]}}], "agreement_of_the_methods": "HSE06, r²SCAN+rVV10 and rev-vdW-DF2 agree on the sign of the formation energy from the elements, and span 0.65 eV, or 14% of the largest. HSE06, screened hybrid, r²SCAN+rVV10 and rev-vdW-DF2 agree on its charge at mid-gap. From the vacuum, the 4 functionals' (+1/0) levels span 0.13 eV, or 6% of HSE06's gap. From the vacuum, the 4 functionals' (0/-1) levels span 0.11 eV, or 5% of HSE06's gap. From the vacuum, the 4 functionals' (-1/-2) levels span 0.15 eV, or 7% of HSE06's gap.", "states": [{"charge": 1, "method": "HSE06", "net_spin_μB": 1, "structure": "A site of Se is empty, and around it Pd–Pd is 4.06 Å, against 4.08 Å in the perfect sheet. A site of Se is empty, and around it Pd–Pd is 4.06 Å, against 4.08 Å in the perfect sheet. The two sites are 2.37 Å apart.", "largest_moments_μB": ["Pd 0.13", "Pd 0.13", "Pd 0.12", "Pd 0.12"], "one_electron_levels_in_the_gap_eV": {"HSE06": ["0.56: up, filled, 51% on Se, 49% on Pd", "1.16: up, empty, 50% on Pd, 50% on Se", "1.29: up, empty, 52% on Pd, 48% on Se", "1.79: up, empty, 53% on Se, 47% on Pd", "1.01: down, empty, 53% on Pd, 47% on Se", "1.47: down, empty, 52% on Pd, 48% on Se", "1.57: down, empty, 53% on Pd, 47% on Se", "1.97: down, empty, 52% on Se, 48% on Pd"], "r²SCAN+rVV10 with spin–orbit coupling": ["0.30: filled", "0.47: empty", "0.74: empty", "0.80: empty", "0.87: empty", "0.94: empty", "1.24: empty", "1.33: empty"]}, "charge_correction_eV": 0.64, "nearest_atoms": ["Pd -2.81 -0.01 0.08", "Pd 2.81 0.01 -0.08", "Pd 0.02 2.91 0.09", "Pd -0.01 -2.91 -0.09", "Se 2.20 -3.56 0.68", "Se -2.20 3.56 -0.68", "Se -2.22 -2.18 -0.79", "Se 2.22 2.19 0.79", "Se -3.44 2.24 0.84", "Se 3.44 -2.24 -0.85"]}, {"charge": 0, "method": "HSE06", "net_spin_μB": 0, "structure": "A site of Se is empty, and around it Pd–Pd is 4.02 Å, against 4.08 Å in the perfect sheet. A site of Se is empty, and around it Pd–Pd is 4.02 Å, against 4.08 Å in the perfect sheet. The two sites are 2.37 Å apart.", "largest_moments_μB": ["Pd 0.20", "Pd -0.20", "Pd -0.17", "Pd 0.17"], "one_electron_levels_in_the_gap_eV": {"HSE06": ["0.74: up, filled, 51% on Se, 49% on Pd", "1.51: up, empty, 53% on Pd, 47% on Se", "1.57: up, empty, 54% on Pd, 46% on Se", "2.08: up, empty, 51% on Se, 49% on Pd", "0.74: down, filled, 51% on Se, 49% on Pd", "1.51: down, empty, 53% on Pd, 47% on Se", "1.57: down, empty, 54% on Pd, 46% on Se", "2.08: down, empty, 51% on Se, 49% on Pd"], "r²SCAN+rVV10 with spin–orbit coupling": ["0.47 (×2): filled", "0.94 (×2): empty", "1.01 (×2): empty", "1.43 (×2): empty"]}, "nearest_atoms": ["Pd 0.00 2.90 0.05", "Pd 0.00 -2.90 -0.07", "Pd -2.79 0.01 0.14", "Pd 2.80 -0.01 -0.14", "Se 2.17 2.14 0.73", "Se -2.17 -2.14 -0.74", "Se 2.23 -3.56 0.70", "Se -2.23 3.56 -0.71", "Se -3.44 2.26 0.85", "Se 3.44 -2.27 -0.86"], "next_states_found": [{"higher_by_eV": {"HSE06": 0.12}, "net_spin_μB": 2, "structure": "A site of Se is empty, and around it Pd–Pd is 4.20 Å, against 4.08 Å in the perfect sheet. A site of Se is empty, and around it Pd–Pd is 4.20 Å, against 4.08 Å in the perfect sheet. The two sites are 2.37 Å apart. The sheet bends by 0.2 Å across the cell."}]}, {"charge": -1, "method": "HSE06", "net_spin_μB": 1, "structure": "A site of Se is empty, and around it Pd–Pd is 3.98 Å, against 4.08 Å in the perfect sheet. A site of Se is empty, and around it Pd–Pd is 3.99 Å, against 4.08 Å in the perfect sheet. The two sites are 2.37 Å apart. The sheet bends by 0.2 Å across the cell.", "largest_moments_μB": ["Pd 0.40", "Pd 0.39", "Pd -0.33", "Pd 0.12", "Se 0.12", "Se 0.10", "Se -0.10"], "one_electron_levels_in_the_gap_eV": {"HSE06": ["0.01: up, filled, 68% on Se, 32% on Pd", "0.12: up, filled, 68% on Se, 32% on Pd", "0.71: up, filled, 53% on Se, 47% on Pd", "1.05: up, filled, 51% on Se, 49% on Pd", "1.66: up, empty, 52% on Pd, 48% on Se", "0.04: down, filled, 66% on Se, 34% on Pd", "0.13: down, filled, 69% on Se, 31% on Pd", "0.97: down, filled, 51% on Pd, 49% on Se", "1.57: down, empty, 54% on Pd, 46% on Se", "2.08: down, empty, 54% on Pd, 46% on Se"], "r²SCAN+rVV10 with spin–orbit coupling": ["0.01: filled", "0.11 (×2): filled", "0.47: filled", "0.62: filled", "0.84: filled", "1.07: empty", "1.20: empty", "1.31: empty", "1.49: empty"]}, "charge_correction_eV": 0.64, "nearest_atoms": ["Pd -0.03 2.90 0.09", "Pd 0.04 -2.90 -0.11", "Pd 2.82 -0.05 -0.17", "Pd -2.82 0.04 0.19", "Se -2.11 -2.05 -0.77", "Se 2.14 2.06 0.74", "Se 2.26 -3.55 0.66", "Se -2.26 3.56 -0.66", "Se -3.45 2.28 0.92", "Se 3.49 -2.29 -0.91"], "next_states_found": [{"higher_by_eV": {"HSE06": 0.11}, "net_spin_μB": 3, "structure": "A site of Se is empty, and around it Pd–Pd is 4.05 Å, against 4.08 Å in the perfect sheet. A site of Se is empty, and around it Pd–Pd is 4.04 Å, against 4.08 Å in the perfect sheet. The two sites are 2.37 Å apart. The sheet bends by 0.1 Å across the cell."}]}, {"charge": -2, "method": "HSE06", "net_spin_μB": 0, "structure": "A site of Se is empty, and around it Pd–Pd is 4.03 Å, against 4.08 Å in the perfect sheet. A site of Se is empty, and around it Pd–Pd is 4.03 Å, against 4.08 Å in the perfect sheet. The two sites are 2.37 Å apart. The sheet bends by 0.2 Å across the cell.", "largest_moments_μB": ["Pd 0.45", "Pd 0.45", "Pd -0.45", "Pd -0.45", "Se 0.14", "Se 0.14", "Se -0.12"], "one_electron_levels_in_the_gap_eV": {"HSE06": ["0.13 (×2): up, filled, 63% on Se, 37% on Pd", "0.24: up, filled, 69% on Se, 31% on Pd", "0.91: up, filled, 52% on Se, 48% on Pd", "1.10: up, filled, 52% on Se, 48% on Pd", "0.13 (×2): down, filled, 64% on Se, 36% on Pd", "0.27: down, filled, 67% on Se, 33% on Pd", "0.93: down, filled, 52% on Se, 48% on Pd", "1.10: down, filled, 51% on Se, 49% on Pd"], "r²SCAN+rVV10 with spin–orbit coupling": ["0.08 (×2): filled", "0.14 (×2): filled", "0.22 (×2): filled", "0.56 (×2): filled", "0.87 (×2): filled", "1.50 (×2): empty"]}, "charge_correction_eV": 2.59, "nearest_atoms": ["Pd -0.05 2.92 0.11", "Pd 0.05 -2.92 -0.12", "Pd -2.85 0.04 0.24", "Pd 2.85 -0.04 -0.25", "Se 2.11 2.03 0.75", "Se -2.11 -2.03 -0.76", "Se 2.27 -3.57 0.65", "Se -2.27 3.57 -0.66", "Se -3.46 2.30 0.93", "Se 3.46 -2.30 -0.94"], "next_states_found": [{"higher_by_eV": {"HSE06": 0.13}, "net_spin_μB": 2, "structure": "A site of Se is empty, and around it Pd–Pd is 4.11 Å, against 4.08 Å in the perfect sheet. A site of Se is empty, and around it Pd–Pd is 3.98 Å, against 4.08 Å in the perfect sheet. The two sites are 2.37 Å apart. The sheet bends by 0.2 Å across the cell. Its moments are opposed (a broken-symmetry state), so this isn't a true gap between multiplets."}, {"higher_by_eV": {"HSE06": 0.29}, "net_spin_μB": 0, "structure": "A site of Se is empty, and around it Pd–Pd is 3.26 Å, against 4.08 Å in the perfect sheet. A site of Se is empty, and around it Pd–Pd is 3.26 Å, against 4.08 Å in the perfect sheet. The two sites are 2.37 Å apart. The sheet bends by 0.2 Å across the cell."}]}], "run_times": ["r²SCAN+rVV10 single point in our DFT code (48 atoms): 26 s on 4 vCPUs (AMD EPYC).", "r²SCAN+rVV10 rough relaxations of the search, up to eight in turn, in our DFT code, 19 runs (46 atoms): 54 to 2,500 s each on 4 vCPUs (AMD EPYC, Intel Xeon).", "relaxations with a learned potential, and not DFT (46 atoms): 5 s on one shared H100.", "relaxations with the learned potential PET-MAD, and not DFT (46 atoms): 115 s on 16 vCPUs (AMD EPYC).", "r²SCAN+rVV10 single point in our DFT code, 7 runs (70 to 72 atoms): 29 to 122 s each on 16 vCPUs (AMD EPYC, Intel Xeon).", "r²SCAN+rVV10 relaxation in our DFT code, 10 runs (70 atoms): 62 to 376 s each on 16 vCPUs (AMD EPYC, Intel Xeon).", "HSE06 single point in our DFT code (72 atoms): 16 s on one H200.", "HSE06 relaxation in our DFT code, 11 runs (70 atoms): 10 to 26 s each on one H200.", "HSE06 search for a lower electronic state in our DFT code, 5 runs (70 atoms): 24 to 32 s each on one H200.", "r²SCAN+rVV10 search for a lower electronic state in our DFT code, 5 runs (70 atoms): 111 to 341 s each on 16 vCPUs (AMD EPYC, Intel Xeon).", "screened hybrid single point in our DFT code (72 atoms): 26 s on one H200.", "screened hybrid single point with a search for a lower electronic state in our DFT code, 5 runs (70 atoms): 32 to 89 s each on one H200.", "rev-vdW-DF2 single point in our DFT code (72 atoms): 23 s on 16 vCPUs (AMD EPYC).", "rev-vdW-DF2 relaxation with a search for a lower electronic state in our DFT code, 5 runs (70 atoms): 30 to 163 s each on 16 vCPUs (AMD EPYC, Intel Xeon).", "r²SCAN+rVV10 spin–orbit single point in our DFT code (72 atoms): 11 s on one H200.", "r²SCAN+rVV10 spin–orbit single point with a search for a lower electronic state in our DFT code, 5 runs (70 atoms): 15 to 30 s each on one H200."]}